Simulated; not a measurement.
{"formula": "FePdPt4", "space_group": "P4/mmm", "property": "magnetic moments under pressure", "method": {"name": "r²SCAN, from cells of slightly less and more volume with the shape and atoms relaxed, at 0 K", "program": "dft", "known_error": "In our tests of r²SCAN on three strongly magnetic metals, the net moment's fall with pressure was within 12% of the measured one in two of them, but three times too small in YFe₂, and in 29 crystals whose d ln m/d ln V was 1 or more, another meta-GGA found no magnetic order in half, and typically differed by a factor of two in the rest."}, "notes": ["The values leave out spin–orbit coupling.", "The remaining notes are on the crystal's structure and ground state.", "r²SCAN puts the magnetic metals Cr, Fe and Co too low in energy beside many of their compounds, so one that has been made can seem unstable, most of all where that element is among its competing phases.", "r²SCAN can give a metal moments that are too large, or that the real one lacks, and can choose the wrong order."], "caution": "The crystal's structure or ground state is in some doubt; see the notes after the results.", "values": {"log_moment_slope_with_log_volume": 0.96, "hydrostatic_bulk_modulus_GPa": 236}, "structure": {"cell": {"a": 2.742, "c": 11.79}, "sites": [["Fe", "1a", 0, 0, 0], ["Pd", "1d", 0.5, 0.5, 0.5], ["Pt", "2g", 0, 0, 0.3302], ["Pt", "2h", 0.5, 0.5, 0.1539]], "relaxed_in": "r²SCAN", "starting_structure": "a calculated one from the Alexandria database"}, "ground_state": {"method": "r²SCAN", "program": "dft", "energy_above_hull_meV_per_atom": 64, "magnetic_order": "ferromagnetic", "kind_of_order_is_decided_in_this_method": false}, "notes_on_the_results": {"notes": ["With 2% less and more volume (steps of 0.02 in ln V), and the shape and atoms relaxed, in the same magnetic order, the pressure changes by +4.96 and −4.47 GPa, which is a bulk modulus of 236 GPa. Each 1% of volume changes a by 0.32% and c by 0.36%.", "The integral of the spin density's size, which is 0.85 μB per atom, changes by −2.16% when squeezed and by +1.68% when stretched, so d ln m/d ln V is 0.96. The net moment changes by −0.098 and +0.075 μB per formula unit.", "The remaining notes are on the crystal's structure and ground state.", "The magnetic order is undecided, since the lowest states are too close to rank with confidence."]}, "run_times": {"this_property": ["r²SCAN relaxation in a fixed cell, 7 runs (6 atoms, 972 k-points, spin-polarised): from 13 s to 34 s (both of those: 3 steps) on 16 vCPUs (Intel Xeon), summing to 2.1 min."]}}